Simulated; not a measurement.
{"formula": "BaSc2Pt2", "space_group": "I4/mmm", "property": "plasma frequency and Fermi velocity", "method": {"name": "r²SCAN", "program": "The DFT code and BoltzTraP2 26.3.1", "known_error": "In our tests on 28 metals, its plasma frequencies missed the measured ones by 13% in the median and were mostly too high, most of all in the magnets Fe and FeSn, at 1.7 and 2.6 times the measured."}, "notes": ["BoltzTraP2 interpolated the bands from 387 irreducible k-points. The sums over the Fermi surface are at 300 K, without spin–orbit coupling. The plasma frequency is Drude's, unscreened. All electrons are taken to have one mean free path λ, which isn't calculated. Correlations that make electrons heavier are left out."], "caution": "The crystal's structure or ground state is in some doubt; see the notes after the results.", "values": {"plasma_frequency_eV": 2.74, "rms_fermi_velocity_1e5_m_per_s": 3.15, "resistivity_times_mean_free_path_1e-16_ohm_m2": 24.9, "lowest_plasma_frequency_eV": 2.11, "highest_plasma_frequency_eV": 3.01, "resistivity_times_mean_free_path_along_best_axis_1e-16_ohm_m2": 22.2, "resistivity_times_mean_free_path_along_worst_axis_1e-16_ohm_m2": 33.1}, "structure": {"cell": {"a": 4.538, "c": 11.851}, "sites": [["Ba", "2a", 0, 0, 0], ["Sc", "4d", 0, 0.5, 0.25], ["Pt", "4e", 0, 0, 0.3778]], "relaxed_in": "r²SCAN", "starting_structure": "a calculated one from the Alexandria database"}, "ground_state": {"method": "r²SCAN", "program": "dft", "energy_above_hull_meV_per_atom": 57, "magnetic_order": "none"}, "notes_on_the_results": {"notes": ["The plasma frequency is 3.01 eV in the ab plane and 2.11 along c, with a root mean square of 2.74. On their own k-mesh, these sums have 0.71 states per eV and atom at the Fermi level.", "The resistivity times λ is 22.2 × 10⁻¹⁶ Ω m² in the ab plane and 33.1 along c, with a harmonic mean of 24.9.", "The remaining notes are on the crystal's structure and ground state.", "Spin–orbit coupling takes the ground state's density of states at the Fermi level from 0.72 to 0.54 per eV per atom. So large a change may come from a sharp peak, and is then unreliable."]}, "run_times": {"this_property": ["r²SCAN single point with band energies, 4 runs (5 atoms, 400 k-points): from 11 s (bands at 65 k-points) to 25 s (bands at 320 k-points) on 4 vCPUs (AMD EPYC), summing to 66 s.", "r²SCAN single point with band energies (5 atoms, 400 k-points, bands at 387 k-points): 8 s on 16 vCPUs (AMD EPYC).", "BoltzTraP2, band interpolation and Boltzmann transport, 3 runs (5 atoms): from 3 s (4 bands, 65 irreducible k-points) to 4 s (5 bands, 387 irreducible k-points) on 4 vCPUs (Intel Xeon), summing to 10 s.", "Together these used 7.2 vCPU-minutes."]}}